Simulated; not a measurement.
{"formula": "CaHI2", "space_group": "C2/m", "property": "refractive index and optical absorption", "method": {"name": "r²SCAN with spin–orbit coupling, by independent particles, with the shift that would give HSE06's gap without the coupling, and without excitons, local fields or phonons", "program": "dft", "known_error": "In our tests it missed 15 measured gaps of compounds of Tl, Pb or Bi by 0.4 eV on average, mostly too low, and eight refractive indices were 4% too high."}, "notes": ["Each transition is smeared by 0.1 eV, which limits how well an onset is placed.", "Local fields would lower the index and the absorption most for light polarised perpendicular to its layers. In our tests on four layered semiconductors, that index less the one within the layers was 0.2 to 0.6 too high, so a large birefringence may be half the real one, and a small one many times too small or of the wrong sign.", "The onsets rest on HSE06's gap, which is too narrow in such halides, and leave out excitons, which lower a real edge and so take back part of that error. In our tests on five, that gap lay from 1.5 eV under the measured edge of absorption to 0.3 above it.", "The remaining notes are on the crystal's structure and ground state.", "The gap of a halide in r²SCAN+rVV10 is typically 25 to 35% too narrow, by our tests.", "With spin–orbit coupling a gap in r²SCAN+rVV10 is usually too narrow, so it needn't be nearer the real one than the gap without."], "caution": "The crystal's structure or ground state is in some doubt; see the notes after the results.", "values": {"refractive_index_at_long_wavelengths": 1.86, "electronic_permittivity": 3.46, "refractive_index_at_589_nm": 1.91, "refractive_index_at_589_nm_by_polarisation": {"nearly perpendicular to the bc plane": 1.88, "along b": 1.92, "at 7° from c": 1.93}, "birefringence_at_long_wavelengths": 0.044, "birefringence_at_589_nm": 0.049, "abbe_number": 25, "onset_of_direct_absorption_at_1_per_μm_eV": 5.16, "onset_above_band_gap_eV": 0.5, "onset_of_direct_absorption_at_10_per_μm_eV": 5.3, "direct_absorption_at_589_nm_per_μm": 0, "efficiency_of_an_ideal_solar_cell_0.5_μm_thick_by_direct_absorption_percent": 0.0}, "structure": {"cell": {"a": 16.951, "b": 4.508, "c": 7.828, "beta": 116.6}, "sites": [["Ca", "4i", 0.2448, 1, 0.2453], ["H", "4i", 0.0011, 1, 0.9537], ["I", "4i", 0.1361, 1, 0.7973], ["I", "4i", 0.3665, 1, 0.6868]], "relaxed_in": "r²SCAN+rVV10", "starting_structure": "a calculated one from the Alexandria database"}, "ground_state": {"method": "r²SCAN+rVV10", "program": "dft", "energy_above_hull_meV_per_atom": 20, "magnetic_order": "none"}, "notes_on_the_results": {"notes": ["Every transition is moved up by 0.66 eV, which without the coupling would make the least direct gap 5.02 eV, as in HSE06. The coupling narrows r²SCAN's least direct gap by 0.34 eV, to 4.03 eV, which the shift makes 4.69 eV. It narrows r²SCAN's band gap by 0.33 eV, and the same change turns the 4.98 eV in HSE06 into 4.65 eV.", "Direct absorption that is under 1 per μm, but can still matter in a thick piece, begins at the least direct gap of 4.69 eV.", "The polarisations' onsets lie close together: their spread, from where one reaches 1 per μm to where all do, is 0.03 eV.", "Up to 12 eV, the mean ε₂, smoothed by 0.1 eV, has a peak of 6.1 at 7.7 eV.", "Without the coupling, by the same functional and shift, absorption would reach 1 per μm at 5.40 eV, which is 0.42 eV above its band gap of 4.98 eV; the index at 589 nm would be 1.90; the Abbe number would be 25.8; a film's efficiency would be 0.0%.", "The remaining notes are on the crystal's structure and ground state.", "The crystal's relaxation moved far from the starting structure.", "The crystal's relaxation began in space group P-1 with 8 atoms in the primitive cell, and ended within 0.03 Å of the higher symmetry of space group C2/m."]}, "run_times": {"this_property": ["r²SCAN single point (8 atoms, 45 k-points): 9 s on 4 vCPUs (Intel Xeon).", "r²SCAN single point (8 atoms, 160 k-points): 8 s on 16 vCPUs (AMD EPYC).", "r²SCAN single point with band energies (8 atoms, 45 k-points, bands at 170 k-points): 7 s on 16 vCPUs (AMD EPYC).", "r²SCAN single point with band energies (8 atoms, 45 k-points, bands at 51 k-points): 12 s on 4 vCPUs (AMD EPYC).", "HSE06 single point with band energies (8 atoms, 24 k-points, bands at 5 k-points): 13 s on 16 vCPUs (AMD EPYC).", "r²SCAN+SOC single point with band energies (8 atoms, 45 k-points, with a search for the band edges over many further k-points): 15 s on 16 vCPUs (Intel Xeon).", "r²SCAN+SOC single point with independent-particle optics (8 atoms, 96 k-points, 768-point k-mesh for the optics, 204 bands): 5.3 min on 16 vCPUs (AMD EPYC).", "r²SCAN single point with independent-particle optics (8 atoms, 96 k-points, 768-point k-mesh for the optics, 102 bands): 39 s on 16 vCPUs (AMD EPYC).", "r²SCAN single point with independent-particle optics (8 atoms, 72 k-points, 36-point k-mesh for the optics, 102 bands, k·p interpolation between the k-points): 58 s on 4 vCPUs (AMD EPYC).", "Together these used 1.9 vCPU-hours."]}}